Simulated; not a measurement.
{"formula": "OsBeSi", "space_group": "I4mm", "property": "band gap", "method": {"name": "HSE06, without phonons or spin–orbit coupling, but for the values that name the coupling", "program": "dft", "known_error": "In our tests on 13 compounds of Ru, Rh or Os without moments, to which it gave under 2.3 eV, HSE06's gap was always wider than the measured one, by 0.35 eV on average."}, "notes": ["HSE06's band edges were sought on its k-mesh, at points where the ground state's bands lie at or near their edges, and where its own levels pointed to a narrower gap. So a place that symmetry doesn't fix is usually taken from those bands, and is only rough.", "The change that spin–orbit coupling makes to the gap is from HSE06 made self-consistent with it.", "Coordinates of k are in the reciprocal axes of the conventional cell."], "structure": {"cell": {"a": 2.988, "c": 7.591}, "sites": [["Os", "2a", 0, 0, 0], ["Be", "2a", 0, 0, 0.3363], ["Si", "2a", 0, 0, 0.6712]], "relaxed_in": "r²SCAN", "starting_structure": "a calculated one, made by putting other elements into a structure from the Materials Project or the Crystallography Open Database and relaxing it with the learned potential PET-OMat"}, "values": {"band_gap_eV": 1.17, "gap_type": "indirect", "valence_top_at": "near k = (0.2, 0.2, 0)", "conduction_bottom_at": "near k = (0.25, 0.25, 1)", "least_direct_gap_eV": 2.37, "least_direct_gap_at": "near k = (0.28, 0.28, 1)", "band_gap_with_spin_orbit_eV": 1.17, "least_direct_gap_with_spin_orbit_eV": 2.18}, "ground_state": {"method": "r²SCAN", "program": "dft", "energy_above_hull_meV_per_atom": 7, "band_gap_eV": 0.65, "band_gap_with_spin_orbit_eV": 0.66, "magnetic_order": "none"}, "notes_on_the_results": {"notes": ["The remaining notes are on the crystal's structure and ground state.", "The crystal lies 7 meV per atom above another structure of this formula, one from our own calculations in space group Fdd2."]}, "run_times": {"this_property": ["HSE06 single point with band energies, 2 runs (3 atoms): 6 s (512 k-points, bands at 7 k-points) and 6 s (128 k-points, bands at 3 k-points) on 16 vCPUs.", "HSE06+SOC single point with band energies (3 atoms, 128 k-points, bands at 3 k-points): 11 s on 16 vCPUs (Intel Xeon).", "Together these used 6.1 vCPU-minutes."]}}